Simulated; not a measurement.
{"formula": "VSi2O6", "space_group": "C2/c", "property": "dielectric response", "method": {"name": "r²SCAN+U (U = 1 eV on V) finite displacements for the vibrations and the Born charges, by forces and Berry phases, and HSE06 perturbation theory for the electronic permittivity, at 0 K, in its magnetic order", "program": "dft", "known_error": "In our tests of this method on magnetic insulators in which HSE06 gave a value, most of them with a U, the electronic permittivity was typically 5% from the measured one (12 crystals, whose mean errors reached 10%), and the static one typically 7% (15, many measured at room temperature, whose mean errors reached 21%)."}, "notes": ["Perturbation theory here doesn't take r²SCAN with spin, so the electronic permittivity is HSE06's, on the same structure.", "The indices and the reflectance, at normal incidence, hold well below the gap and above the vibrations, and the polarisability is by Clausius and Mossotti's relation. A single permittivity is a mean over directions, and the single index and the reflectance follow from the mean electronic permittivity. The principal indices are listed lowest first, and the birefringence is their spread.", "Tensors have x along a and y in the plane of a and b, and a Born tensor is that of the atom at its site's listed position, with a row for each direction of the field. An element's sites are numbered in the structure's order.", "The listed frequencies are harmonic, at Γ and transverse, with each degenerate set given once, and a negative one is imaginary. Stability away from Γ wasn't calculated.", "The remaining notes are on the crystal's structure and ground state.", "r²SCAN+U can choose the wrong magnetic order, or give one to a crystal that really has none.", "A U can give moments to a compound with one d electron that really has none, as it does the metal SrVO₃, and VO₂, whose ions really pair."], "caution": "Some of these results are doubtful; see the notes after them.", "structure": {"cell": {"a": 9.466, "b": 8.678, "c": 5.3, "beta": 110}, "sites": [["V", "4e", 0, 0.1018, 0.25], ["Si", "8f", 0.1999, 0.415, 0.2479], ["O", "8f", 0.1149, 0.0703, 0.6359], ["O", "8f", 0.1366, 0.2407, 0.2214], ["O", "8f", 0.1406, 0.4929, 0.9556]], "relaxed_in": "r²SCAN+U (U = 1 eV on V)", "starting_structure": "a calculated one from the Alexandria database"}, "values": {"static_permittivity": null, "electronic_permittivity": 3.53, "ionic_permittivity": null, "refractive_index": 1.88, "principal_refractive_indices": [1.824, 1.874, 1.934], "birefringence": 0.11, "reflectance_below_the_gap": 0.093, "electronic_polarisability_Å3_per_formula_unit": 11.2, "static_permittivity_tensor": null, "electronic_permittivity_tensor": [[3.74, 0, -0.02], [0, 3.51, 0], [-0.02, 0, 3.33]], "born_charges_e": [{"site": "V", "mean": 5.22, "tensor": [[6.45, 0, -0.95], [0, 4.78, 0], [-0.91, 0, 4.44]]}, {"site": "Si", "mean": 3.89, "tensor": [[3.95, 1.65, 0.24], [0.7, 4.08, 0.23], [0.37, 0.09, 3.63]]}, {"site": "O1", "mean": -2.16, "tensor": [[-2.43, -0.61, -0.15], [-0.7, -1.6, 0.46], [-0.19, 0.46, -2.47]]}, {"site": "O2", "mean": -2.44, "tensor": [[-3.14, -2.34, 0.06], [-1.59, -3.15, -0.01], [0.09, -0.02, -1.03]]}, {"site": "O3", "mean": -1.9, "tensor": [[-1.61, -0.31, 0.33], [-0.26, -1.72, 0.87], [0.18, 0.75, -2.35]]}], "infrared_active_frequencies_cm-1": [-141, 108, 221, 235, 255, 277, 296, 341, 375, 409, 418, 435, 470, 523, 579, 579, 645, 814, 816, 822, 900, 972, 1097, 1136], "permittivity_that_each_adds": null, "other_optical_frequencies_cm-1": [-230, 118, 125, 181, 200, 214, 249, 260, 294, 312, 352, 353, 389, 391, 466, 501, 502, 589, 596, 701, 796, 834, 853, 881, 1042, 1102, 1138], "highest_polar_longitudinal_frequency_cm-1": 1218}, "ground_state": {"method": "r²SCAN+U", "program": "dft", "energy_above_hull_meV_per_atom": 64, "magnetic_order": "ferromagnetic", "kind_of_order_is_decided_in_this_method": false}, "notes_on_the_results": {"notes": ["The static permittivity is too unsure to count as a result. A vibration at Γ is imaginary, at 230i cm⁻¹, so in r²SCAN+U the crystal would distort, unless zero-point motion or heat holds it. The ions' response holds only at a minimum. Moving the atoms along the vibration at 230i cm⁻¹ would lower the space group to P-1. From the electrons and the real vibrations alone, the static permittivity would be 9.01 along b, and from 7.84 to 10.1 in the plane of a and c, with a mean of 8.97.", "The lowest optical vibration's kinetic energy is 55% O, 34% V and 11% Si, and the highest one's 89% O and 10% Si.", "By site, the lowest vibration's kinetic energy is 34% V, 28% O1, 14% O3, 13% O2 and 11% Si.", "Where the gap without exact exchange is narrow or closed, as it is here, HSE06's electronic permittivity can be far off.", "The structure's symmetry forbids piezoelectricity.", "For comparison, the crystal was relaxed again and calculated wholly in PBEsol, with a U of 2.4 eV on V. Its volume there is 0.5% larger. That gives a mean electronic permittivity of 4.21 and no firm static one, with the lowest vibration at 194i cm⁻¹. That relaxation, and any run in PBEsol with phonons or Berry phases, count in this record's times, but not in its values.", "The remaining notes are on the crystal's structure and ground state.", "The magnetic order is undecided, since the lowest states are too close to rank with confidence.", "The gap depends on the order: in r²SCAN+U and on the same k-points, another state, with opposed spins and no net moment, has a gap that is 0.06 eV wider."]}, "run_times": {"this_property": ["r²SCAN+U finite-difference Γ-point phonons with their ground state (18 atoms, 120 k-points, spin-polarised): 14 min on 16 vCPUs (AMD EPYC).", "r²SCAN+U single point with Berry-phase polarisation, 28 runs (18 atoms, 252 k-points, spin-polarised): 74 s to 3.4 min each on 16 vCPUs (AMD EPYC), summing to 66 min.", "HSE06 single point (18 atoms, 36 k-points, spin-polarised): 2.5 min on 16 vCPUs (AMD EPYC).", "HSE06 DFPT permittivity and Born charges with their ground state (18 atoms, 36 k-points, spin-polarised): 14 min on 32 vCPUs (AMD EPYC).", "PBEsol+U single point, 5 runs (18 atoms, spin-polarised): from 5 s (30 k-points, light settings) to 46 s (175 k-points) on 4 vCPUs, summing to 81 s.", "PBEsol+U search for the lowest filling of the orbitals, 2 runs (18 atoms, 12 k-points, spin-polarised, light settings): 9 to 41 s each on 4 vCPUs (Intel Xeon).", "PBEsol+U relaxation (18 atoms, 48 k-points, spin-polarised, 7 steps): 42 s on 4 vCPUs (Intel Xeon Platinum 8259CL).", "PBEsol+U single point with band energies, 3 runs (18 atoms, 175 k-points, spin-polarised): from 30 s (bands at 17 k-points) to 45 s (bands at 107 k-points) on 4 vCPUs (Intel Xeon), summing to 1.9 min.", "PBEsol+U DFPT Γ-point phonons, permittivity and Born charges with their ground state (18 atoms, 120 k-points, 480-point k-mesh for the field's response in a reduced basis, 800-point k-mesh for the sum of the electric susceptibility, spin-polarised): 21 min on 16 vCPUs (AMD EPYC).", "Together these used 35 vCPU-hours."]}}